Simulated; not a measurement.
{"formula": "Ho2Cu2O2SeS", "space_group": "P4mm", "property": "effective masses", "method": {"name": "r²SCAN without spin–orbit coupling or phonons, as the bare bands' conductivity masses, averaged over each edge's carriers at 300 K", "program": "Our DFT code and BoltzTraP2 26.3.1", "known_error": "We have no test with 4f electrons in the core, and in our tests against HSE06 with spin–orbit coupling, r²SCAN's mean masses were 8% off for the electrons of 12 semiconductors and 13% off for the holes of nine, which were mostly too light."}, "notes": ["A carrier's mass is the harmonic mean over directions.", "The distance to the next band is the least at one k-point, among the states within 0.1 eV of the edge.", "Real 4f levels, which are left out, can lie within the gap, and then take the place of a band edge.", "The remaining notes are on the crystal's structure and ground state.", "Ho is calculated as trivalent, with its 4f electrons held in the core, so their moment and levels are left out. Its PAW file is pslibrary's, regenerated with an added f projector that was set by agreement with VASP.", "r²SCAN puts Cu's and Ag's filled d levels too high, so such a compound's gap is typically 0.6 to 1.1 eV too narrow, and can close."], "values": {"electron_mass_mₑ": 0.34, "electron_masses_by_direction_mₑ": {"in the ab plane": 0.29, "along c": 0.49}, "electron_density_of_states_mass_mₑ": 0.33, "effective_density_of_conduction_states_at_300_K_per_cm3": 4.7e+18, "conduction_bottom_at": "Γ", "distance_to_the_next_conduction_band_eV": 0.6, "hole_mass_mₑ": 0.95, "hole_masses_by_direction_mₑ": {"in the ab plane": 0.7, "along c": 3.2}, "hole_density_of_states_mass_mₑ": 2.7, "effective_density_of_valence_states_at_300_K_per_cm3": 1.1e+20, "valence_top_at": "Γ", "distance_to_the_next_valence_band_eV": 0.0}, "structure": {"cell": {"a": 3.815, "c": 8.521}, "sites": [["Ho", "1a", 0, 0, 0], ["Ho", "1b", 0.5, 0.5, 0.2624], ["Cu", "2c", 0.5, 0, 0.6543], ["O", "2c", 0.5, 0, 0.1311], ["Se", "1a", 0, 0, 0.4577], ["S", "1b", 0.5, 0.5, 0.8166]], "relaxed_in": "r²SCAN", "starting_structure": "a calculated one from the Open Quantum Materials Database"}, "ground_state": {"method": "r²SCAN", "program": "our DFT code", "energy_above_hull_meV_per_atom": 43, "magnetic_order_without_4f_moments": "none"}, "notes_on_the_results": {"notes": ["Two bands meet at the valence top, to within 5 meV."]}, "run_times": {"this_property": ["Our DFT code, r²SCAN single point with band energies, 5 runs (8 atoms, 72 k-points): from 9 s (bands at 1 k-point) to 46 s (bands at 215 k-points) on 4 vCPUs (Intel Xeon), summing to 2.4 min.", "Our DFT code, r²SCAN single point with band energies, 2 runs (8 atoms, 72 k-points, bands at 320 k-points): 9 to 22 s each on 16 vCPUs (Intel Xeon).", "BoltzTraP2, band interpolation and Boltzmann transport (8 atoms, 3 bands, 519 irreducible k-points): 23 s on 4 vCPUs (AMD EPYC).", "Together these used 19 vCPU-minutes."]}}